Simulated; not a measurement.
{"formula": "Ba2NiIr", "space_group": "R3m", "property": "Mössbauer parameters", "of": {"nucleus": "193Ir"}, "method": {"name": "r²SCAN+rVV10", "program": "dft", "known_error": "These runs use the DFT code's usual PAW data, as the ground state did."}, "notes": ["The hyperfine field rests on the calculated magnetic order, leaves out its orbital and dipolar parts, which can be as large, and isn't given as a value. It has hardly been tested at this nucleus, and may be several times off.", "Spin–orbit coupling is left out, which can move the gradients at and beside Ir. In our tests it moved some heavy elements' by next to nothing, and Bi's in Bi₂Se₃ by over half.", "The gradients are those of the magnetic state, whose order, uneven filling of the orbitals or slight distortion can give a site a gradient or an asymmetry that the structure's symmetry forbids.", "The remaining notes are on the crystal's structure and ground state.", "r²SCAN+rVV10 can give a metal moments that are too large, or that the real one lacks, and can choose the wrong order."], "caution": "The crystal's structure or ground state is in some doubt; see the notes after the results.", "values": {"sites": {"Ir": {"isomer_shift_mm_per_s": 2.24, "quadrupole_splitting_mm_per_s": 1.68, "Vzz_1e21_V_per_m2": 10.9, "asymmetry": 0, "Vzz_axis": "along c", "contact_hyperfine_field_T": null}}}, "structure": {"cell": {"a": 4.25, "c": 25.338}, "sites": [["Ba", "3a", 0, 0, 0], ["Ba", "3a", 0, 0, 0.1617], ["Ni", "3a", 0, 0, 0.4141], ["Ir", "3a", 0, 0, 0.7476]], "relaxed_in": "r²SCAN+rVV10", "starting_structure": "a calculated one from the Open Quantum Materials Database"}, "ground_state": {"method": "r²SCAN+rVV10", "program": "dft", "energy_above_hull_meV_per_atom": 16, "magnetic_order": "ferromagnetic", "kind_of_order_is_decided_in_this_method": false}, "notes_on_the_results": {"notes": ["The parameters are for atoms at rest. Velocities are for the γ ray of 73 keV. The splitting has the sign of eQVzz, for the ground level's tabulated quadrupole moment Q of +751 mb (Stone, IAEA, INDC(NDS)-0833, 2021).", "At Ir the calculation gives a contact hyperfine field of +14.3 T, counted as positive along the crystal's net spin moment.", "By Löwdin's projections in the DFT code, Ir's d orbitals hold 8.22 electrons, and dxy + dx²−y² − (dxz + dyz)/2 − dz² is −0.25, with z along the axis of Vzz. These counts move charge from anions to cations, so they compare only between sites with like neighbours, and to about 0.03 electron. A positive imbalance makes Vzz more positive, but uneven p orbitals, which aren't counted, often outweigh it.", "The isomer shift is against Ir metal, from the density at the nucleus by a straight line that is fitted to the measured shifts of 7 sites. So few sites make the known error itself unsure, and five of them are complex ions, which we calculated in salts of our own choice.", "The remaining notes are on the crystal's structure and ground state.", "The magnetic order is undecided, since a rougher run with opposed spins, which are slight within the atomic spheres, ended near or below parallel spins and wasn't followed up.", "Spin–orbit coupling takes the ground state's density of states at the Fermi level from 0.36 to 0.45 per eV per atom."]}, "run_times": {"this_property": ["r²SCAN+rVV10 single point with electric field gradients (4 atoms, 8,788 k-points, spin-polarised): 4.0 min on 16 vCPUs (Intel Xeon).", "r²SCAN+rVV10 single point with electric field gradients on a coarser k-mesh as a check (4 atoms, 3,200 k-points, spin-polarised): 10 min on 4 vCPUs (Intel Xeon).", "r²SCAN+rVV10 single point (4 atoms, 2,048 k-points, spin-polarised): 69 s on 16 vCPUs (AMD EPYC).", "Together these used 2.0 vCPU-hours."]}}